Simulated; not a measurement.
{"formula": "BaCu2RhF8", "space_group": "C2/m", "property": "magnetic moments under pressure", "method": {"name": "r²SCAN, from cells of slightly less and more volume with the shape and atoms relaxed, at 0 K", "program": "dft", "known_error": "In our tests of r²SCAN on three strongly magnetic metals, the net moment's fall with pressure was within 12% of the measured one in two of them, but three times too small in YFe₂, and in 29 crystals whose d ln m/d ln V was 1 or more, another meta-GGA found no magnetic order in half, and typically differed by a factor of two in the rest."}, "notes": ["The remaining notes are on the crystal's structure and ground state.", "Without a U, r²SCAN can turn an insulating oxide or halide with moments into a metal.", "r²SCAN can give a metal moments that are too large, or that the real one lacks, and can choose the wrong order."], "caution": "Some of these results are doubtful; see the notes after them.", "values": {"log_moment_slope_with_log_volume": 0.04, "hydrostatic_bulk_modulus_GPa": 30.8}, "structure": {"cell": {"a": 8.053, "b": 5.472, "c": 7.858, "beta": 93.84}, "sites": [["Ba", "2a", 0, 0, 0], ["Cu", "4i", 0.3289, 0, 0.7016], ["Rh", "2c", 0, 0, 0.5], ["F", "4i", 0.2424, 0, 0.4731], ["F", "4i", 0.3233, 0, 0.9399], ["F", "8j", 0.0174, 0.235, 0.6939]], "relaxed_in": "r²SCAN", "starting_structure": "a calculated one from the Alexandria database"}, "ground_state": {"method": "r²SCAN", "program": "dft", "energy_above_hull_meV_per_atom": 153, "magnetic_order": "ferromagnetic", "kind_of_order_is_decided_in_this_method": false}, "notes_on_the_results": {"notes": ["With 2% less and more volume (steps of 0.02 in ln V), and the shape and atoms relaxed, in the same magnetic order, the pressure changes by +0.66 and −0.58 GPa, which is a bulk modulus of 30.8 GPa. Each 1% of volume changes a by 0.20%, b by 0.59% and c by 0.17%, and the angles too.", "The integral of the spin density's size, which is 0.09 μB per atom, changes by −0.07% when squeezed and by +0.11% when stretched, so d ln m/d ln V is 0.04. The net moment doesn't change.", "In this method a strain lowers the structure's energy, so it is mechanically unstable, and these results are for it with its symmetry kept.", "The remaining notes are on the crystal's structure and ground state.", "The magnetic order is undecided, since the lowest states are too close to rank with confidence.", "The ground state's Fermi level lies about 0.4 eV above a gap of about 0.3 eV, with 1 electron between them for every 12 atoms, and about 0.2 eV below a gap of about 1.0 eV, with 1 hole between them for every 12 atoms."]}, "run_times": {"this_property": ["r²SCAN relaxation in a fixed cell, 7 runs (12 atoms, 576 k-points, spin-polarised): from 35 s (2 steps) to 67 s (5 steps) on 16 vCPUs (AMD EPYC), summing to 6.1 min."]}}